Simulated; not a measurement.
{"formula": "KNaHfS3", "space_group": "C2/m", "property": "refractive index and optical absorption", "method": {"name": "r²SCAN by independent particles, moved to HSE06's gap, without excitons, local fields, phonons or spin–orbit coupling", "program": "dft", "known_error": "In our tests on 54 crystals with direct gaps over 1.2 eV, it missed the refractive index measured below the gap by 3% on average, while Abbe numbers were about a quarter too high, and absorption near the edge was often only half the measured."}, "notes": ["The onsets share the error of HSE06's gap. In our tests on 150 semiconductors to which it gave 1 to 4 eV, HSE06 missed the measured gap by 0.3 eV on average, and was up to about 1 eV too narrow in ionic ones.", "Coordinates of k are in the reciprocal axes of the conventional cell.", "The remaining notes are on the crystal's structure and ground state.", "The gap in r²SCAN is typically 20 to 30% too narrow, by our tests."], "structure": {"cell": {"a": 6.768, "b": 11.555, "c": 7.348, "beta": 106.55}, "sites": [["K", "4g", 0, 0.3451, 0], ["Na", "2a", 0, 0, 0], ["Na", "2d", 0, 0.5, 0.5], ["Hf", "4h", 0, 0.1685, 0.5], ["S", "4i", 0.1884, 0, 0.7077], ["S", "8j", 0.2471, 0.32, 0.7014]], "relaxed_in": "r²SCAN", "starting_structure": "a calculated one from the Open Quantum Materials Database"}, "values": {"refractive_index_at_long_wavelengths": 2.27, "electronic_permittivity": 5.14, "refractive_index_at_589_nm": 2.41, "refractive_index_at_589_nm_by_polarisation": {"perpendicular to the ab plane": 2.31, "along a": 2.45, "along b": 2.45}, "birefringence_at_long_wavelengths": 0.101, "birefringence_at_589_nm": 0.142, "abbe_number": 12, "onset_of_direct_absorption_at_1_per_μm_eV": 3.52, "onset_above_band_gap_eV": 0.34, "onset_of_direct_absorption_at_10_per_μm_eV": 3.65, "direct_absorption_at_589_nm_per_μm": 0, "efficiency_of_an_ideal_solar_cell_0.5_μm_thick_by_direct_absorption_percent": 1.1}, "ground_state": {"method": "r²SCAN", "program": "dft", "energy_above_hull_meV_per_atom": 10, "magnetic_order": "none"}, "notes_on_the_results": {"notes": ["Every transition is moved up by 0.59 eV, which makes the least direct gap 3.43 eV, as in HSE06. The band gap in HSE06 is 3.18 eV, and without phonons nothing is absorbed between the two.", "The transition across r²SCAN's least direct gap, at the zone-boundary point k = (0, 1, 0), is forbidden or nearly so: its Kane energy 2|p|²/m is under 0.01 eV. The first transition at that point whose mean Kane energy is 1 eV or more lies 0.33 eV higher.", "Some polarisation reaches 1 per μm at 3.49 eV, and at 3.58 eV all of them do, a spread of 0.09 eV. The first polarisation lies along b and the last nearly perpendicular to the ab plane, 90° apart.", "Up to 10 eV, the mean ε₂, smoothed by 0.1 eV, has peaks of 8.5 at 4.4 eV, 6.7 at 7.0 eV and 5.8 at 8.8 eV.", "Sunlight (AM1.5G) offers 1.1 mA/cm² above the band gap of 3.18 eV, of which a film 500 nm thick on a mirror, with no reflection at its front, absorbs 0.4 by direct transitions. With only the radiative loss of a perfect absorber with that gap, a film's efficiency would be 1.1%.", "Spin–orbit coupling, which is left out, narrows the band gap by 0.06 eV, but hardly changes the least direct one."]}, "run_times": {"this_property": ["HSE06 single point with band energies (12 atoms, 36 k-points, bands at 5 k-points): 31 s on 16 vCPUs (Intel Xeon).", "r²SCAN single point with independent-particle optics (12 atoms, 63 k-points, 124 bands, k·p interpolation between the k-points): 79 s on 4 vCPUs (Intel Xeon).", "r²SCAN single point with independent-particle optics (12 atoms, 63 k-points, 1 k-point for the optics, 34 empty bands): 26 s on 4 vCPUs (Intel Xeon).", "Together these used 15 vCPU-minutes."]}}